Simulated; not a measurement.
{"formula": "CsTlFe2Cl8", "space_group": "C2/m", "property": "magnetic ground state among collinear orders", "method": {"name": "r²SCAN+U+rVV10 (U = 2.5 eV on Fe)", "program": "dft", "known_error": "On oxides and halides with a U in our tests, it told rightly whether a magnet has a net moment or is an antiferromagnet in 158 of 184, missed measured ordered moments by 0.3 μB on average, and gave an order to 10 of 11 that really have none. Its competing phases and elements may have used any of our builds. Put on one zero, their energies agreed within 0.13 meV per atom in nine of ten, but about one magnetic run in fifty ended in another state."}, "notes": ["The moments are spins alone, and a site's is that within a sphere whose radius is about 0.4 of its atom's shortest bond.", "A label such as Cl1 counts that element's sites, in the structure's order.", "The values with spin–orbit coupling rest on a further run, with no atom moved and the spins started along c. All the others leave it out.", "In our tests on five chlorides and bromides, the gap in r²SCAN with a U was up to 1.5 eV too narrow."], "caution": "Some of these results are doubtful; see the notes after them.", "structure": {"cell": {"a": 9.933, "b": 7.133, "c": 10.779, "beta": 93.33}, "sites": [["Cs", "2a", 0, 0, 0], ["Tl", "2c", 0, 0, 0.5], ["Fe", "4i", 0.4481, 0, 0.7368], ["Cl", "4i", 0.3258, 0, 0.5595], ["Cl", "4i", 0.3415, 0, 0.9114], ["Cl", "8j", 0.0813, 0.2514, 0.7395]], "relaxed_in": "r²SCAN+U+rVV10 (U = 2.5 eV on Fe)", "starting_structure": "a calculated one from the Alexandria database"}, "values": {"magnetic_order": "antiferromagnetic", "kind_of_order_is_decided_in_this_method": true, "net_moment_μB_per_formula_unit": 0.0, "site_moments_μB": {"Fe": [3.9, -3.9], "Cl1": [0.14, -0.14], "Cl2": [0.14, -0.14], "Cl3": [0.14, -0.14]}, "with_spin_orbit": {"sizes_of_spin_moments_μB": {"Fe": 3.9}}, "without_it_on_the_same_k_points": {"sizes_of_spin_moments_μB": {"Fe": 3.9}}, "list_of_orders": [{"order": "the ground state's order (spins opposed in none of the Fe–Fe pairs at 5.27 Å, none at 5.71 Å and half at 6.11 Å)", "energy_meV_per_magnetic_atom": -2.3}, {"order": "spins opposed in none of the Fe–Fe pairs at 5.27 Å, all at 5.71 Å and half at 6.11 Å", "energy_meV_per_magnetic_atom": -1.9}, {"order": "spins opposed in all of the Fe–Fe pairs at 5.27 Å, none at 5.71 Å and half at 6.11 Å", "energy_meV_per_magnetic_atom": -1.4}, {"order": "spins opposed in all of the Fe–Fe pairs at 5.27 Å, all at 5.71 Å and half at 6.11 Å", "energy_meV_per_magnetic_atom": -1.0}, {"order": "parallel spins", "energy_meV_per_magnetic_atom": 0}]}, "ground_state": {"method": "r²SCAN+U+rVV10", "program": "dft", "energy_above_hull_meV_per_atom": 35}, "notes_on_the_results": {"notes": ["By their coarse meshes of k-points, the list's energies can be several meV off.", "The crystal's relaxation moved far from the starting structure.", "Spins are parallel out to 5.71 Å, and opposed in half of the Fe–Fe pairs at 6.11 Å and in all at 7.13 Å.", "This is the lowest state found from 18 collinear starts. The list's distances and energies, per Fe, are from rougher runs with fewer k-points, on the structure relaxed from parallel spins. With the full k-points, and relaxed only where that promised a gain, this state lies 2.3 meV per Fe below parallel spins. Relaxing this order promised next to no gain, so its structure is the one to which the parallel start relaxed. The list leaves out further states, from −1.0 up."]}}